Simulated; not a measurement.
{"formula": "CoRh2F11", "space_group": "Iba2", "property": "relaxed structure and formation energy", "method": {"name": "r²SCAN+U+rVV10 (U = 2.3 eV on Co)", "program": "dft", "known_error": "On oxides and halides with a U in our tests, it missed measured formation enthalpies by 0.03 eV per atom and volumes by 2% on average; but in 131 F-rich crystals, r²SCAN+rVV10, mostly without a U, made every volume smaller than the measured one, by 6% on average. Its competing phases and elements may have used any of our builds. Put on one zero, their energies agreed within 0.13 meV per atom in nine of ten, but about one magnetic run in fifty ended in another state."}, "notes": ["DFT took every step of the relaxation. No distortion of lower symmetry was looked for, except any that an order of spins or orbitals brings, so the crystal may be unstable against one.", "The hull is built from a list of measured and predicted phases of these elements, in the same method. Most of those were relaxed by a learned potential and then loosely by DFT, which in a few left the potential's cell as it was.", "The energies of the metals with a U, and of O₂, F₂ and Cl₂, each have a shift that is fitted to measured formation enthalpies.", "In our tests on fluorides of Cr and Co, the method favoured the metal's higher valence by about 0.2 eV per metal atom, which bears on the energy above the hull.", "A label such as F1 counts that element's sites, in the structure's order.", "The formation energy is relative to Co's fitted energy, fcc Rh and F₂'s fitted energy.", "Our list of phases has no other structure of this formula, so none was compared.", "The calculation leaves out spin–orbit coupling, which is strong on Rh, and can change or remove the moments, and with them the order and any gap.", "r²SCAN+U+rVV10 can choose the wrong magnetic order, or give one to a crystal that really has none.", "With a U, an order of the d orbitals can distort a crystal far more than it really does."], "caution": "Some of these results are doubtful; see the notes after them.", "structure": {"cell": {"a": 8.362, "b": 8.615, "c": 9.495}, "sites": [["Co", "4a", 0, 0, 0], ["Rh", "8c", 0.1772, 0.3453, 0.2329], ["F", "4b", 0, 0.5, 0.1993], ["F", "8c", 0.0589, 0.2, 0.1168], ["F", "8c", 0.0764, 0.2851, 0.3957], ["F", "8c", 0.1651, 0.0351, 0.8391], ["F", "8c", 0.1779, 0.3073, 0.752], ["F", "8c", 0.2213, 0.0754, 0.5699]], "relaxed_in": "r²SCAN+U+rVV10 (U = 2.3 eV on Co)", "before_relaxation": {"source": "a calculated one from the Alexandria database", "space_group": "Ibam", "cell": {"a": 8.331, "b": 9.524, "c": 10.243}, "sites": [["Co", "4a", 0, 0, 0.25], ["Rh", "8j", 0.1837, 0.3582, 0], ["F", "4d", 0.5, 0, 0], ["F", "8j", 0.1714, 0.7109, 0], ["F", "16k", 0.0766, 0.2645, 0.1368], ["F", "16k", 0.1802, 0.0424, 0.3695]]}}, "values": {"formation_energy_eV_per_atom": -1.663, "energy_above_hull_meV_per_atom": 114, "band_gap_eV": 0.0, "states_at_fermi_level_per_eV_per_atom": 0.57, "unenhanced_sommerfeld_coefficient_mJ_per_K2_per_mol_of_atoms": 1.35, "density_g_per_cm3": 4.6, "volume_Å3_per_atom": 12.21, "magnetic_order": "ferromagnetic", "kind_of_order_is_decided_in_this_method": true, "net_moment_μB_per_formula_unit": 6.0, "dimensions_of_bonding": 3, "is_polar": true, "nearest_neighbours_Å": {"Rh–F": 1.8, "Co–F": 2.07}, "neighbours": {"Co": "8 F (6 at 2.07 to 2.11 and 2 at 2.72 Å)", "Rh": "6 F at 1.80 to 2.02 Å [RhF₆ octahedron, uneven bonds, angles 83 to 103°]", "F1": "2 Rh at 2.02 Å (162° apart)", "F2, F4 and F6": "1 Rh at 1.89 to 1.95 Å and 1 Co at 2.07 to 2.11 Å (Rh–F–Co 141 to 161°)", "F3": "1 Rh at 1.84 Å and 1 Co at 2.72 Å (Rh–F–Co 132°)", "F5": "1 Rh at 1.80 Å"}, "shortest_distances_of_other_pairs_Å": {"Co–Rh": 3.74, "Rh–Rh": 3.99}, "lowest_mixture_of_other_formulas": [{"formula": "RhF4", "space_group": "Fdd2", "share_of_atoms": 0.714, "formation_energy_eV_per_atom": -1.643, "structure_is_by_analogy": true}, {"formula": "CoF3", "space_group": "C2/c", "share_of_atoms": 0.286, "formation_energy_eV_per_atom": -2.114}], "energy_above_that_mixture_meV_per_atom": 114}, "notes_on_the_results": {"notes": ["The states at the Fermi level are averaged over about 0.1 eV. Its bands overlap so little that this average may be what gives it most of them, so they and the Sommerfeld coefficient are only rough.", "The crystal's relaxation began in space group Ibam with 28 atoms in the primitive cell, and didn't keep that symmetry.", "Through its 8 F, Co shares corners with 8 Rh. Through its 6 F, Rh shares corners with 4 Co and 1 Rh (Rh–F–Rh 162°).", "Started from a learned potential's guess instead, DFT relaxes the crystal into another form, which isn't clearly lower.", "Occupations of the d shells' natural orbitals, out of 1 for each spin, with U = 2.3 eV on Co: Co, majority 1.00 × 2, 0.99 × 3 and minority 0.98, 0.96, 0.07, 0.06, 0.04.", "The electrons with a U may settle in several states, and this is the lowest that a search found in this cell. The orbitals with a U have less symmetry than the starting structure, and the atoms were free to follow.", "Any gap is under 0.05 eV, as the valence and conduction bands touch or nearly do.", "The crystal comes out as a metal with its U, which suits insulators: a U favours moments, and an order of charges or orbitals that would open a gap can be missed."]}, "run_times": {"relaxation_and_ground_state": ["The learned potential PET-OMat, first guess at the structure, which DFT may not use (28 atoms): 16 s on 4 vCPUs (AMD EPYC).", "r²SCAN+U+rVV10 single point, 82 runs: from 8 s (28 atoms, 3×3×3 k-mesh, spin-polarised) to 4.2 min (56 atoms, 128 k-points, spin-polarised) on 16 vCPUs (AMD EPYC), summing to 55 min.", "r²SCAN+U+rVV10 single point, 4 runs (28 atoms, spin-polarised): from 11 s (16 k-points, light settings) to 44 s (3×3×3 k-mesh) on 4 vCPUs (AMD EPYC), summing to 96 s.", "r²SCAN+U+rVV10 search for the lowest filling of the orbitals, 5 runs (spin-polarised, light settings): from 28 s to 13 min (both of those: 28 atoms, 2×2×2 k-mesh) on 4 vCPUs (AMD EPYC), summing to 41 min.", "r²SCAN+U+rVV10 relaxation, 19 runs (spin-polarised): from 12 s (28 atoms, 45 k-points, 2 steps) to 7.7 min (56 atoms, 54 k-points, 16 steps) on 16 vCPUs (AMD EPYC), summing to 32 min.", "r²SCAN+U+rVV10 single point with band energies, 2 runs (28 atoms, 256 k-points, spin-polarised): 53 s (bands at 4 k-points) and 2.0 min (bands at 153 k-points) on 16 vCPUs (AMD EPYC).", "Together these used 27 vCPU-hours."]}}